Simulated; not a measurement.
{"formula": "K2SmYS4", "space_group": "P2/m", "property": "refractive index and optical absorption", "method": {"name": "r²SCAN+rVV10 by independent particles, moved to HSE06's gap, without excitons, local fields, phonons or spin–orbit coupling", "program": "our DFT code", "known_error": "We have no test with 4f electrons held in the core, and in our tests on 54 other crystals with direct gaps over 1.2 eV, it missed the refractive index measured below the gap by 3% on average."}, "notes": ["The 4f electrons of Sm are held in the core, so every transition from or to them is missing, and the real crystal can absorb light below these onsets.", "The onsets share the error of HSE06's gap. In our tests on six semiconductors with 4f electrons in the core, HSE06's gap was narrower than the measured one, mostly an edge of absorption, by 0.35 eV on average and by up to 0.6.", "The remaining notes are on the crystal's structure and ground state.", "Sm is calculated as trivalent, with its 4f electrons held in the core, so their moment and levels are left out. Its PAW file is pslibrary's, regenerated with an added f projector that was set by agreement with VASP.", "Sm's empty 4f level may really lie below the conduction band, and narrow the gap.", "The gap in r²SCAN+rVV10 is usually too narrow, unless a real 4f level lies inside it."], "values": {"refractive_index_at_long_wavelengths": 2.16, "electronic_permittivity": 4.66, "refractive_index_at_589_nm": 2.26, "refractive_index_at_589_nm_by_polarisation": {"perpendicular to the ab plane": 2.17, "along b": 2.3, "along a": 2.31}, "birefringence_at_long_wavelengths": 0.105, "birefringence_at_589_nm": 0.133, "abbe_number": 15, "onset_of_direct_absorption_at_1_per_μm_eV": 3.76, "onset_above_band_gap_eV": 0.57, "onset_of_direct_absorption_at_10_per_μm_eV": 3.9, "direct_absorption_at_589_nm_per_μm": 0, "efficiency_of_an_ideal_solar_cell_0.5_μm_thick_by_direct_absorption_percent": 0.5}, "structure": {"cell": {"a": 7.047, "b": 4.068, "c": 7.644, "beta": 107.9}, "sites": [["K", "1a", 0, 0, 0], ["K", "1e", 0.5, 0.5, 0], ["Sm", "1f", 0, 0.5, 0.5], ["Y", "1g", 0.5, 0, 0.5], ["S", "2m", 0.2403, 0, 0.7074], ["S", "2n", 0.2692, 0.5, 0.2947]], "relaxed_in": "r²SCAN+rVV10", "starting_structure": "a calculated one from the Alexandria database"}, "ground_state": {"method": "r²SCAN+rVV10", "program": "our DFT code", "energy_above_hull_meV_per_atom": 2, "magnetic_order_without_4f_moments": "none"}, "notes_on_the_results": {"notes": ["Every transition is moved up by 0.60 eV, which makes the least direct gap 3.20 eV, as in HSE06. That is also its band gap.", "The transition across r²SCAN+rVV10's least direct gap, at Γ, is weak: its Kane energy 2|p|²/m is 0.04 eV, as a mean over polarisations. That is summed over the 2 transitions within about 0.03 eV of the lowest. The first transition at that point whose mean Kane energy is 1 eV or more lies 0.66 eV higher.", "Direct absorption that is under 1 per μm, but can still matter in a thick piece, begins at the least direct gap of 3.20 eV.", "Some polarisation reaches 1 per μm at 3.74 eV, and at 3.83 eV all of them do, a spread of 0.09 eV. The first polarisation lies along b and the last at 7° from c, 90° apart.", "Up to 10 eV, the mean ε₂, smoothed by 0.1 eV, has peaks of 7.0 at 4.5 eV, 7.7 at 7.2 eV and 7.4 at 8.1 eV.", "Sunlight (AM1.5G) offers 1.1 mA/cm² above the band gap of 3.20 eV, of which a film 500 nm thick on a mirror, with no reflection at its front, absorbs 0.2. With only the radiative loss of a perfect absorber with that gap, a film's efficiency would be 0.5%."]}, "run_times": {"this_property": ["Our DFT code, HSE06 single point with band energies (8 atoms, 50 k-points, bands at 5 k-points): 58 s on 16 vCPUs (Intel Xeon).", "Our DFT code, r²SCAN+rVV10 single point with independent-particle optics (8 atoms, 80 k-points, 81 bands, k·p interpolation between the k-points): 58 s on 4 vCPUs (Intel Xeon).", "Our DFT code, r²SCAN+rVV10 single point with independent-particle optics (8 atoms, 80 k-points, 1 k-point for the optics, 27 empty bands): 26 s on 4 vCPUs (Intel Xeon).", "Together these used 21 vCPU-minutes."]}}